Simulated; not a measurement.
{"formula": "Bi6WO12", "space_group": "R-3", "property": "point defect", "of": {"defect": "N on O's site", "site": ["O", "18f", 0.0423, 0.1704, 0.8835]}, "method": {"name": "HSE06 supercell at one k-point, with the atoms held where r²SCAN+rVV10 left them after a search in PBEsol, and corrected for its size", "program": "VASP 6.6.1, with our DFT code for the band gap and the permittivities, and pydefect 0.10.1 for the correction"}, "notes": ["Charges from +3 to −1 were calculated, in a supercell of 76 atoms whose images lie 10.4 Å apart. There, at one mean-value k-point, away from Γ, VASP relaxed 18 defect structures with PBEsol, and then, with r²SCAN+rVV10, the best at each charge that the defect held. A relaxation stops, often at its first step in the second functional, once it is predicted to gain under 4 meV more in the first or 8 meV in the second, and that gain is counted. One that runs out of steps may have up to 50 meV left. The size correction (after Kumagai and Oba) uses a static permittivity of 37 to 82 by axis. Of two sites it is on the one that is lowest at a charge of −1, by 0.13 eV in PBEsol. Its other charges were started only there, and on another site its levels may differ.", "Only the nearest neighbours are listed, so longer bonds may be left out.", "In such a compound of Bi and W, HSE06's gap may be too wide as well as too narrow, and the levels' depths err with it.", "The remaining notes are on the crystal's structure and ground state.", "Without spin–orbit coupling, a wide gap in r²SCAN+rVV10 of an oxide of Bi is typically within about 10% of the measured edge of absorption.", "With spin–orbit coupling a gap in r²SCAN+rVV10 is usually too narrow, so it needn't be nearer the real one than the gap without."], "caution": "Some of these results are doubtful; see the notes after them.", "structure": {"cell": {"a": 10.357, "c": 9.315}, "sites": [["Bi", "18f", 0.0474, 0.2407, 0.6582], ["W", "3a", 0, 0, 0], ["O", "18f", 0.0423, 0.1704, 0.8835], ["O", "18f", 0.0398, 0.2012, 0.3869]], "relaxed_in": "r²SCAN+rVV10", "starting_structure": "a calculated one from the Alexandria database"}, "values": {"host_band_gap_eV": 3.33, "stable_charges": null, "transition_levels": [{"charges": "+3/-1", "above_valence_band_eV": null, "below_conduction_band_eV": null}]}, "ground_state": {"method": "r²SCAN+rVV10", "program": "our DFT code", "energy_above_hull_meV_per_atom": 16, "magnetic_order": "none"}, "notes_on_the_results": {"notes": ["VASP then ran HSE06 on six of the defect's structures and on the perfect cell, with the atoms held. Those are the states that were stable in r²SCAN or might become so, and the hybrid hasn't tested any other charge. The valence-band top is the perfect cell's highest level, moved by r²SCAN's step from its k-point to the true top, and the gap of 3.3 eV is HSE06's by our DFT code. These values leave out spin–orbit coupling, which narrows the ground state's gap by 0.53 eV.", "The study in r²SCAN has these doubts. The closed shell at a charge of +1 came out unstable beside a stable open one, from whose structure it wasn't started. So a lower form or spin of it may have been missed, and its energy and levels aren't settled. The hybrid ran only on its structures, so a level beside a charge of +1 isn't settled here either.", "As the Fermi level rises through the gap, the defect's charge seems to go from +3 to −1. (+3/−1) isn't settled, and came out 1.09 eV above the valence-band top and 2.23 eV below the conduction-band bottom. It takes more than one electron at once (negative U), and there the charge +2 lies 0.05 eV higher, +1 lies 0.60 eV higher and 0 lies 0.53 eV higher.", "Counting from the valence-band top, the study from r²SCAN+rVV10's energies, in the same gap, has (+3/+2) at 0.88 eV; (+2/−1) at 0.94 eV. Not all of that study's levels are settled.", "At a charge of −1, it has 1 W at 1.81 Å and 1 Bi at 2.22 Å, where O had 1 W at 1.93 Å and 1 Bi at 2.21 Å. At a charge of +3, it has 2 O at 1.43 to 1.50 Å and 1 W at 2.01 Å, where O had 1 W at 1.93 Å and 1 Bi at 2.21 Å (of which 1 Bi is now 4.04 Å away), and lies 1.7 Å off the site.", "At a charge of +3, HSE06 leaves a force of 0.8 eV/Å, net of any in the perfect cell, on an atom, so that state might gain up to some tenths of an eV by relaxing."], "on_the_method": {"known_error": "Only two deep acceptors' levels were checked, which were 0.06 and 0.13 eV deeper than measured."}}, "run_times": {"this_property": ["Our DFT code, r²SCAN single point, 2 runs (19 atoms): 6 s (54 k-points) and 16 s (162 k-points) on 4 vCPUs (Intel Xeon 6975P-C).", "Our DFT code, r²SCAN single point with band energies, 3 runs (19 atoms): from 12 s (54 k-points, bands at 40 k-points) to 15 s (54 k-points, bands at 47 k-points) on 4 vCPUs, summing to 39 s.", "Our DFT code, HSE06 single point with band energies (19 atoms, 54 k-points, bands at 3 k-points): 2.0 min on 16 vCPUs (AMD EPYC).", "Our DFT code, r²SCAN DFPT Γ-point phonons, permittivity and Born charges with their ground state (19 atoms, 4×4×4 k-mesh, further k-points of its own for the field's response): 67 s on 16 vCPUs (AMD EPYC).", "pydefect, finite-size charge corrections, 32 runs: 2 to 6 s each on 4 vCPUs (AMD EPYC), summing to 1.7 min.", "Its runs, timed or not, include those on the perfect crystal, and the semilocal search for the defect's structures."]}}